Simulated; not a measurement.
{"step": "N2* → 2 N*", "face": "Rh(111)", "about": "Part of a network of reactions for the thermal atomic layer deposition of Rh on itself. The slab was cut from the crystal at rev-vdW-DF2's lattice (a = 3.811 Å), and is 6.6 Å thick, with its lowest 50% of atoms held. In rev-vdW-DF2's tests of this slab with Cl, CO and an adatom, a finer k-mesh than the energies' moved an energy of adsorption by up to 0.01 eV (0.6%), a wider cell (where the site was the same) by 0.04 eV (2.1%), and more held layers by 0.06 eV (3.0%), where the percentages are of those energies' mean size. The clean slab has no moment in rev-vdW-DF2, but r²SCAN+rVV10 has a magnetic state that is 3 meV an atom lower, which isn't used.", "method": "Plane-wave PAW DFT in our DFT code. rev-vdW-DF2 made the structures and vibrations, from starts that learned potentials proposed, and r²SCAN+rVV10, optB88-vdW and RPBE are single points on those structures. optB88-vdW is close kin to rev-vdW-DF2, so their agreement shows little, and RPBE has no dispersion, so it binds large fragments too weakly. A star marks what is adsorbed. Each fragment is alone in its cell on a clean face, where a film that grows is crowded and rough. Energies are electronic, with no zero-point energy unless they say so. The slab is Rh64, with its lowest 32 atoms held, in a cell of 1.01 nm² by 22.5 Å, with a dipole correction. Its k-mesh is 2×2 shifted for structures and 3×3 shifted for energies, which are extrapolated from a Gaussian smearing of 0.2 eV. Each energy had a search for lower electronic states. rev-vdW-DF2's also tested for a magnet, and the other methods have spin only where it found one. Wavenumbers are with the slab held still, so by the reduced mass the stretch of a bond to one of its atoms is too low, by up to about half where that atom is much the lighter. Reactants and products are each at their lowest found, and apart, from runs that aren't among those timed here. Free molecules and solids were relaxed in rev-vdW-DF2 too, in cells and meshes of their own, and each method has one cutoff for them and the slab. Atoms count as bonded within 1.22 times the sum of their covalent radii plus 0.1 Å, and hollows of different stacking aren't told apart.", "search": "The learned potential PET-MAD began 18 scans and 40 guesses with the bonds half made, and refined the lowest, which it also tried at 24 other places. Another learned potential climbed from 32 copies of the lowest tops. DFT tried 3 of the lowest paths, and a lower one may exist. Moves between sites and conformers are taken to be faster than the step. One calculator jumped between all these structures, which is the likely cause of any warning on its trajectory's energy.", "known_errors": ["Against 15 barriers of small molecules on Ru, Rh, Ir and NiAl, derived from measurements (three are those of functionals that match molecular beams, one of them RPBE), the mean absolute error was 0.41 eV (46% of the mean size) in rev-vdW-DF2, 0.50 (55%) in r²SCAN+rVV10, 0.35 (39%) in optB88-vdW and 0.16 (18%) in RPBE. On average rev-vdW-DF2 put the 7 from the gas 0.56 eV (77%) too low, the 5 splittings on the surface 0.29 eV (31%) too low and the 3 recombinations 0.28 eV (22%) too high. In rev-vdW-DF2, 29 differences between them of over 0.2 eV (0.87 on average) were 58% off, and 86% had the right sign. So rev-vdW-DF2 missed our pass mark (0.2 eV and 25%, with differences under 50% off and 85% right in sign). RPBE met it. Trends between faces are barely tested. No measured case had a halogen, a precursor or a large ligand, or was on Mo or a silicide.", "A random 162 steps were searched again on PET-MAD alone, about three times as hard and from another seed. In rev-vdW-DF2 its top was over 0.1 eV lower (about 14% of a typical barrier) in 24, and that much higher in 11. Only 10 of the lower ones were converged saddles that lead to the products, and those were at most 0.5 eV lower.", "As a test of the program alone, VASP made r²SCAN+rVV10 single points on the same structures for 1099 steps of smaller fragments without spin. Its barriers differed from our DFT code's by a mean 0.004 eV (0.6% of their mean size), and by at most 0.03."], "outcome": "The top is a saddle that was converged on DFT's forces, with a negative curvature along its mode. DFT relaxations from its two sides gave the structures before and after it. Those could stop at 0.05 eV/Å, so either may be a shelf and no true minimum.", "top_above_the_reactants_eV": {"rev-vdW-DF2": 2.19, "r²SCAN+rVV10": 2.21, "optB88-vdW": 2.34, "RPBE": 2.58, "range": "0.39 eV, 17% of their mean size (0.15 eV without RPBE)"}, "top_above_the_free_molecule_eV": {"rev-vdW-DF2": 1.55, "r²SCAN+rVV10": 1.45, "optB88-vdW": 1.71, "RPBE": 2.37, "range": "0.92 eV, 52% of their mean size (0.26 eV without RPBE)", "signs": "agree"}, "reaction_energy_eV": {"rev-vdW-DF2": -0.35, "r²SCAN+rVV10": -0.54, "optB88-vdW": -0.19, "RPBE": 0.13, "range": "0.67 eV, 221% of their mean size (0.35 eV without RPBE)", "signs": "differ, but only by RPBE's"}, "rates": {"about": "By transition-state theory, at kT/h over the highest in free energy of the top and the two sides, with no tunnelling, diffusion or count of equivalent paths. Where two fragments meet, a constant is per site, and is to be multiplied by both coverages. The adsorbate's atoms vibrate harmonically on a rigid slab, with imaginary modes and those under 50 cm⁻¹ raised to that, which understates the entropy of what is loosely bound.", "°C": [200, 300, 400], "forward": {"rev-vdW-DF2_zero_point_change_to_the_top_eV": -0.09, "rev-vdW-DF2_prefactor_over_the_top_at_300_°C_per_s": "7.5e+11", "log10_rate_constant_per_s": {"rev-vdW-DF2": [-10.5, -6.6, -3.8], "r²SCAN+rVV10": [-10.7, -6.7, -4.0], "optB88-vdW": [-12.0, -7.9, -4.9], "RPBE": [-14.7, -10.0, -6.7], "range": [4.2, 3.4, 2.9], "range_without_RPBE": [1.5, 1.3, 1.1]}}, "backward": {"rev-vdW-DF2_zero_point_change_to_the_top_eV": -0.07, "rev-vdW-DF2_prefactor_over_the_top_at_300_°C_per_s": "2.4e+13", "log10_rate_constant_per_s": {"rev-vdW-DF2": [-13.0, -8.3, -5.0], "r²SCAN+rVV10": [-15.3, -10.2, -6.6], "optB88-vdW": [-12.9, -8.2, -4.9], "RPBE": [-12.0, -7.5, -4.4], "range": [3.3, 2.7, 2.2], "range_without_RPBE": [2.4, 2.0, 1.7]}}, "from_the_gas": {"about": "Of an ideal gas that is trapped at every collision, and then either leaves or takes this step, on 15 sites a nm².", "collisions_per_site_and_s_at_10_Pa": [15000.0, 14000.0, 13000.0], "log10_chance_per_collision": {"rev-vdW-DF2": [-19.6, -16.7, -14.6], "r²SCAN+rVV10": [-18.5, -15.8, -13.9], "optB88-vdW": [-21.2, -18.0, -15.8], "RPBE": [-28.3, -23.9, -20.8], "range": [9.8, 8.1, 6.9], "range_without_RPBE": [2.7, 2.2, 1.9]}}}, "in_rev-vdW-DF2": {"apart": {"N2*": "N to 1 Rh", "N*": "N to 3 Rh"}, "along_the_path": {"before": {"eV_against_the_top_on_the_structures_mesh": -1.64, "parting_N1–N2_Å": 1.15, "bonded": "N to 1 Rh (×2)"}, "top": {"eV_against_the_top_on_the_structures_mesh": 0.0, "parting_N1–N2_Å": 1.67, "bonded": "N to 3 Rh (×2)"}, "after": {"eV_against_the_top_on_the_structures_mesh": -0.86, "parting_N1–N2_Å": 2.32, "bonded": "N to 3 Rh (×2)"}}, "at_the_top": {"bonds_to_the_slab_Å": {"N1–Rh(s)": [1.98, 2.01, 2.01], "N2–Rh(s)": [1.96, 2.06, 2.06]}, "own_bonds_Å": {"N1–N2": 1.67}, "bader_charge_e": -1.01, "bader_charges_e": {"N1": -0.51, "N2": -0.51}, "work_function_eV": {"clean": 5.43, "with_it": 5.59}, "d_band_centre_of_the_bonded_atoms_when_clean_eV": -1.77, "largest_move_of_a_slab_atom_Å": 0.14, "wavenumbers_cm-1": "620i 228 288 374 396 499", "structure_Å": "N1 0.00 0.00 1.29; N2 -1.44 0.83 1.34; Rh(s) 1.37 -0.79 0.08; Rh(s) 0.01 1.63 0.12; Rh(s) -1.41 -0.83 0.12; Rh(s) -2.77 1.60 0.10"}}, "notes": ["No barrier was sought between the gas and its adsorbed state."], "run_times": ["a search for a fragment's poses with the learned potential PET-MAD (66 atoms): 75 s on 16 vCPUs (AMD EPYC).", "a search for a step's saddles with the learned potential PET-MAD (66 atoms): 383 s on 16 vCPUs (AMD EPYC).", "rev-vdW-DF2 search for a saddle and its ends in our DFT code, with the learned potential PET-MAD choosing the steps (66 atoms): 618 s on 16 vCPUs (AMD EPYC).", "rev-vdW-DF2 relaxation of a slab in our DFT code (64 atoms): 27 s on 16 vCPUs (AMD EPYC).", "rev-vdW-DF2 single point on a slab in our DFT code, with a search for lower electronic states, 3 runs (64 to 66 atoms): 21 to 254 s each on 16 vCPUs (AMD EPYC).", "r²SCAN+rVV10 single point on a slab in our DFT code, with a search for lower electronic states, 2 runs (64 to 66 atoms): 103 to 109 s each on 16 vCPUs (AMD EPYC).", "optB88-vdW single point on a slab in our DFT code, with a search for lower electronic states, 2 runs (64 to 66 atoms): 37 to 43 s each on 16 vCPUs (AMD EPYC).", "RPBE single point on a slab in our DFT code, with a search for lower electronic states, 2 runs (64 to 66 atoms): 26 to 29 s each on 16 vCPUs (AMD EPYC).", "searches for saddles and their ends with a learned potential, and not DFT (66 atoms): 12 s on one shared H100.", "rev-vdW-DF2 force constants of an adsorbate by finite differences in our DFT code (66 atoms): 172 s on 16 vCPUs (AMD EPYC)."]}